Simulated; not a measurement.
{"formula": "Ni3PtSi4", "space_group": "P2_1/m", "property": "lattice thermal conductivity", "of": {"temperature_K": 600}, "method": {"name": "the phonons' Boltzmann equation with three-phonon, four-phonon and isotope scattering but none by electrons, and wave-like tunnelling between branches, on forces from r²SCAN", "program": "The DFT code, phono3py 4.13 and FourPhonon 1.3, with our own scripts for the force constants", "known_error": "In our test on six metals, against the lattice's part in published calculations that have the electrons' scattering, three came within 15% and three were about 2 to 4 times too high, and four carbides and nitrides that we checked for their high values were 4 to 9 times too high."}, "notes": ["The conductivity is the ordered model's. Scattering by disorder is left out, so the disordered alloy's may be several times lower, above all where it mixes unlike masses.", "The conductivity is a mean over directions, for the perfect lattice as it is at 0 K, whether or not that survives to this temperature.", "The force constants were fitted to the forces in 86 randomly displaced supercells, without the long-range forces of Born charges, which need a gap.", "In r²SCAN the crystal has no gap, or one of under 0.1 eV. Heat that electrons carry, which is most of a good metal's, is left out, and so is their scattering of phonons. In our test, InAs, InSb and black phosphorus, whose calculated gaps are under 0.1 eV, came within 13% of their measured conductivities. Cu, TiC and θ-TaN came within 15% of the lattice's part in published calculations that have that scattering, but W was 4 times as high. Al was about 2 to 3.5 times as high as published even without it. TiN, HfN, TaC and NbC, which were checked for their high values, were 4 to 9 times as high as published lattice parts.", "The strongest bonds set the cubic forces' share, which says little of a loosely held atom.", "The carriers' medians are weighted by the heat that each mode carries, and that of the free path needn't be the product of the other two. These medians follow whichever modes still carry the heat, so more scattering can raise them.", "Branches are counted from the lowest at each wavevector.", "The phonons' mesh has 585 wavevectors, and a listed mode's share of the heat is that of all its equivalent wavevectors together. The modes nearest Γ also stand for the longer waves that the mesh misses, so their shares, and those of the lowest frequencies, depend on the mesh.", "Tunnelling between branches is in the conductivity, and is left out of the shares of the heat and of the medians. Tunnelling isn't calculated again for any figure in grains, with one isotope or without four-phonon scattering.", "The grains' walls are taken to scatter every phonon.", "The heat capacity and the diffusivity too are the vibrations' alone.", "The supercells' electrons are smeared by 0.2 eV, which weakens any anomaly that comes from the Fermi surface.", "Wavevectors q are in the reciprocal axes of the conventional cell.", "The values leave out spin–orbit coupling."], "caution": "Some of these results are doubtful; see the notes after them.", "structure": {"cell": {"a": 5.217, "b": 3.423, "c": 11.401, "beta": 90.28}, "sites": [["Ni", "2e", 0.0028, 0.25, 0.3506], ["Ni", "2e", 0.5063, 0.25, 0.9011], ["Ni", "2e", 0.5065, 0.25, 0.4096], ["Pt", "2e", 0.0048, 0.25, 0.8423], ["Si", "2e", 0.1781, 0.25, 0.5401], ["Si", "2e", 0.2009, 0.25, 0.0415], ["Si", "2e", 0.6632, 0.25, 0.219], ["Si", "2e", 0.676, 0.25, 0.6957]], "relaxed_in": "r²SCAN", "starting_structure": "an ordered model of a disordered alloy, made by putting other elements into a structure from the Materials Project or the Crystallography Open Database and relaxing it with the learned potential PET-OMat"}, "values": {"conductivity_W_per_m_K": 2.5, "conductivity_by_axis_W_per_m_K": {"a": 2.4, "b": 2.8, "c": 2.4}, "isotopically_pure_conductivity_W_per_m_K": 2.5, "conductivity_in_100_nm_grains_W_per_m_K": 1.9, "lattice_thermal_diffusivity_mm2_per_s": 0.8, "isochoric_heat_capacity_MJ_per_m3_K": 3.15, "heat_carriers": {"median_free_path_nm": 24, "median_speed_km_per_s": 3.0, "median_lifetime_ps": 7.3, "percent_of_heat_capacity_that_carries_half_the_heat": 0.4}, "frequency_below_which_heat_is_carried_cm-1": {"50%": 56, "90%": 135}, "percent_of_heat_by_frequency_cm-1": {"0 to 40": 27, "40 to 60": 30, "60 to 80": 17, "80 to 100": 10, "100 to 120": 4, "120 to 140": 3, "140 to 160": 2, "160 to 180": 1, "180 to 200": 1, "over 200": 5}, "percent_of_heat_by_branch": {"1": 27, "2": 21, "3": 28, "4": 6, "5": 4, "6": 1, "7 to 48": 13}, "modes_that_carry_the_most_heat": [{"branch": 3, "at": "q = (0, 0, 1/5)", "equivalent_wavevectors": 2, "frequency_cm-1": 34, "speed_km_per_s": 5.6, "lifetime_ps": 36, "percent_of_heat": 5.1}, {"branch": 3, "at": "q = (0, 1/13, 0)", "equivalent_wavevectors": 2, "frequency_cm-1": 41, "speed_km_per_s": 5.1, "lifetime_ps": 26, "percent_of_heat": 4.2}, {"branch": 3, "at": "q = (1/9, 0, 0)", "equivalent_wavevectors": 2, "frequency_cm-1": 42, "speed_km_per_s": 5.8, "lifetime_ps": 19, "percent_of_heat": 3.6}, {"branch": 3, "at": "q = (0, 1/13, 1/5)", "equivalent_wavevectors": 4, "frequency_cm-1": 56, "speed_km_per_s": 5.0, "lifetime_ps": 10, "percent_of_heat": 2.5}, {"branch": 1, "at": "q = (0, 1/13, 1/5)", "equivalent_wavevectors": 4, "frequency_cm-1": 27, "speed_km_per_s": 2.8, "lifetime_ps": 30, "percent_of_heat": 2.3}, {"branch": 2, "at": "q = (0, 0, 1/5)", "equivalent_wavevectors": 2, "frequency_cm-1": 24, "speed_km_per_s": 4.0, "lifetime_ps": 28, "percent_of_heat": 2.0}, {"branch": 2, "at": "q = (1/9, 0, 0)", "equivalent_wavevectors": 2, "frequency_cm-1": 28, "speed_km_per_s": 3.9, "lifetime_ps": 20, "percent_of_heat": 1.8}, {"branch": 1, "at": "q = (0, 0, 1/5)", "equivalent_wavevectors": 2, "frequency_cm-1": 21, "speed_km_per_s": 3.5, "lifetime_ps": 32, "percent_of_heat": 1.8}], "heat_capacity_weighted_anharmonic_linewidth_percent_of_frequency": 3.0, "cubic_forces_at_classical_thermal_displacements_percent_of_harmonic": 26, "four_phonon_percent_of_heat_carrying_phonons_scattering": 6, "tunnelling_percent_of_conductivity": 9}, "ground_state": {"method": "r²SCAN", "program": "dft", "energy_above_hull_meV_per_atom": 6, "magnetic_order": "none"}, "notes_on_the_results": {"notes": ["Its phonons live so long that scattering by electrons, which is left out, may well dominate. So the conductivity may be several times too high, and fall too fast with temperature.", "The conductivity would be 6% higher without four-phonon scattering, and unchanged in the relaxation-time approximation.", "Our own correction for the longest sound waves, which phono3py's mesh samples poorly, gives 15% of the conductivity.", "A separate calculation of its harmonic spectrum, by frozen waves, found no imaginary mode at its own wavevectors."]}, "run_times": {"this_property": ["Drawing of randomly displaced supercells: 2 s on 4 vCPUs (AMD EPYC).", "r²SCAN single point, 90 runs: from 17 s (48 atoms, 24 k-points) to 2.1 min (80 atoms, 48 k-points) on 16 vCPUs, summing to 67 min.", "phono3py and FourPhonon, phonon Boltzmann transport with three-phonon scattering and randomly sampled four-phonon processes, after a fit of force constants to given forces (16 atoms, 585 three-phonon q-points): 7.1 min on 16 vCPUs (AMD EPYC).", "Together these used 20 vCPU-hours."]}}